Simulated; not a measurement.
{"formula": "Rb4Ca3Cl10", "space_group": "I4/mmm", "property": "effective masses", "method": {"name": "r²SCAN+rVV10 without spin–orbit coupling or phonons, as the bare bands' conductivity masses, averaged over each edge's carriers at 300 K", "program": "The DFT code and BoltzTraP2 26.3.1", "known_error": "We have no test on bands as narrow as its holes', whose masses depend strongly on the functional, and whose real carriers often hop as small polarons, while in our tests the electrons' masses of 12 semiconductors were 8% off HSE06's."}, "notes": ["A carrier's mass is the harmonic mean over directions.", "The distance to the next band is the least at one k-point, among the states within 0.1 eV of the edge.", "Coordinates of k are in the reciprocal axes of the conventional cell.", "The remaining notes are on the crystal's structure and ground state.", "The gap of a halide in r²SCAN+rVV10 is typically 25 to 35% too narrow, by our tests."], "values": {"electron_mass_mₑ": 0.47, "electron_masses_by_direction_mₑ": {"in the ab plane": 0.45, "along c": 0.52}, "electron_density_of_states_mass_mₑ": 0.46, "effective_density_of_conduction_states_at_300_K_per_cm3": 7.8e+18, "conduction_bottom_at": "Γ", "distance_to_the_next_conduction_band_eV": 0.27, "hole_mass_mₑ": 5.1, "hole_masses_by_direction_mₑ": {"in the ab plane": 5.1, "along c": 5.0}, "hole_density_of_states_mass_mₑ": 5.9, "effective_density_of_valence_states_at_300_K_per_cm3": 3.6e+20, "valence_top_at": "zone-boundary point k = (0.5, 0.5, 0)", "distance_to_the_next_valence_band_eV": 0.0}, "structure": {"cell": {"a": 5.316, "c": 37.478}, "sites": [["Rb", "4e", 0, 0, 0.2992], ["Rb", "4e", 0, 0, 0.4307], ["Ca", "2a", 0, 0, 0], ["Ca", "4e", 0, 0, 0.1432], ["Cl", "4c", 0, 0.5, 0], ["Cl", "4e", 0, 0, 0.0712], ["Cl", "4e", 0, 0, 0.2142], ["Cl", "8g", 0, 0.5, 0.1398]], "relaxed_in": "r²SCAN+rVV10", "starting_structure": "a calculated one from the Alexandria database"}, "ground_state": {"method": "r²SCAN+rVV10", "program": "dft", "energy_above_hull_meV_per_atom": 21, "magnetic_order": "none"}, "run_times": {"this_property": ["r²SCAN+rVV10 single point with band energies, 6 runs (17 atoms, 25 k-points): from 8 s (bands at 21 k-points) to 30 s (bands at 320 k-points) on 16 vCPUs, summing to 2.1 min.", "BoltzTraP2, band interpolation and Boltzmann transport (17 atoms, 13 bands, 299 irreducible k-points): 8 s on 4 vCPUs (Intel Xeon).", "Together these used 35 vCPU-minutes."]}}